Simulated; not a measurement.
{"material": "P6₃/mcm Hf₅Al₃N(0001) on P6₃/mmc Mo₂GaC(0001)", "family": "joints between two conductors", "design": {"substrate": "Mo2GaC", "film": "Hf5Al3N", "fit": 1}, "method": "One abrupt interface between two stoichiometric slabs in vacuum, at 0 K, with the film strained to the substrate. Indices are on the axes of each space group's standard setting. Each crystal was relaxed beforehand in r²SCAN+rVV10 in VASP. The learned potential PET-MAD ranked its faces and endings, and with D3 chose the arrangement, and but for magnetic metals and some other magnets set the film's thinning and inner displacements and each slab's far face, which DFT holds as they are. r²SCAN+rVV10 in our DFT code (PAW, 480 eV, dipole correction) relaxed up to 6 Å on each side of the interface, and the same atoms of each slab alone, for up to three pairs of endings. The values are those of the pair with the highest work of separation less the cost of its two cuts, which is the potential's less what the bare slabs gain in DFT.", "check_against_measurements": {"summary": "The works were compared with published values for 30 pairs. The 6 pairs of solid elements, whose values rest on estimated surface energies, were 0.27 J/m² off (root mean square), but the 24 of a metal on a carbide, nitride or boride, mostly measured as liquid drops and then raised by 28% (the median by which the solid metals' calculated surface energies exceed their liquids' measured surface tensions), were 1.3 J/m² too high on average, and their differences hardly beat predicting none (1.15 against 1.26 J/m²). The work functions of 41 faces, nearly all of elements, were 0.31 eV off, and 0.11 eV too low on average. Works between other compounds, and the distance, are unchecked. About a fifth of the library was added after this comparison: most of its magnets, ordered alloys and semimetals, every crystal of over 24 atoms, and those with Pr, Nd or a noble gas.", "properties": {"work of separation": {"bar": "missed, with an error in a change of 1.18 J/m², against a bar of 0.45 and 1.44 for predicting no change", "least_change_taken_as_resolved": "1.45 J/m²"}, "contact potential": {"bar": "missed, with an error in a change of 0.41 eV, against a bar of 0.30 and 0.82 for predicting no change", "least_change_taken_as_resolved": "0.45 eV"}}}, "warnings": ["Nothing tests how far the two crystals would react in time, or whether this interface could be grown. Other faces, endings or oxygen contents can give very different values."], "substrate": {"formula": "Mo2GaC", "space_group": "P6_3/mmc", "lattice_lengths_A": [3.046, 3.046, 13.104], "face": "(0001)", "cells_in_the_ending": 1, "outer_planes_before_relaxing": "Mo, C at 1.2 Å, Mo at 2.3 Å", "on_the_relaxed_bare_face": "each element's outermost atom lies at a depth of 0.0 Å for Mo, 1.1 Å for C and 4.4 Å for Ga", "bare_work_function_eV": 4.75}, "film": {"formula": "Hf5Al3N", "space_group": "P6_3/mcm", "lattice_lengths_A": [8.031, 8.031, 5.629], "face": "(0001)", "cells_in_the_ending": 1, "outer_planes_before_relaxing": "Hf₃Al₃, Hf₂N at 1.4 Å, Hf₃Al₃ at 2.8 Å", "on_the_relaxed_bare_face": "each element's outermost atom lies at a depth of 0.0 Å for Al, 0.4 Å for Hf and 1.5 Å for N", "note": "The lattice lengths are the unstrained crystal's, and the bare levels the strained film's.", "bare_work_function_eV": 4.56}, "fit": "1 cell of Hf₅Al₃N(0001) on 7 of Mo₂GaC(0001), with [11-20] along [5-4-10], in 56.3 Å² and 101 atoms; the film is strained by +0.4% and +0.4% in the plane and −0.3% along its normal", "values": {"work_of_separation_J_per_m2": 5.04, "shortest_distance_across_A": 2.65, "contact_potential_eV": -0.19}, "standard_errors": {}, "definitions": {"work_of_separation_J_per_m2": "The energy to part the interface into two relaxed slabs, with the film still strained.", "shortest_distance_across_A": "The shortest distance between an atom of the substrate and one of the film.", "contact_potential_eV": "The film's work function less the substrate's, on the bare faces that join."}, "search": ["the learned potential PET-MAD, with D3's dispersion, relaxed 64 placings of 4 pairs of endings, and has a work of separation of 5.56 J/m² for this one", "Mo₂GaC ends, before relaxing and in one cell of its face, in Mo, C at 1.2 Å, Mo at 2.3 Å", "Hf₅Al₃N ends, before relaxing and in one cell of its face, in Hf₃Al₃, Hf₂N at 1.4 Å, Hf₃Al₃ at 2.8 Å"], "other_endings": ["in the same DFT with Hf₅Al₃N ending in Hf₂N, Hf₃Al₃ at 1.4 Å, Hf₂N at 2.8 Å, which ranks 0.89 J/m² behind: contact potential −1.58 eV and work of separation 4.09 J/m², with a bare work function of 3.17 eV for Hf₅Al₃N and N–Mo nearest across (its joined cell's furthest atom, of Hf, moved 1.00 Å)"], "bonding": "shortest distance across 2.65 Å (Al–Mo, the film's atom first); contacts within 1.17 times their covalent radii and 0.7 Å of both atoms' shortest: Al–Mo 16.0 per nm² at 2.65–2.88 Å, Hf–Mo 17.8 per nm² at 2.86–3.18 Å", "structure": {"cell_A": [[-1.523, 7.914, 0.0], [-6.092, -5.276, 0.0], [0.0, 0.0, 40.32]], "symbols": "Ga Mo C Mo Ga Mo C Mo Ga Mo C Mo Ga Mo C Mo Ga Mo C Mo Ga Mo C Mo Ga Mo C Mo Ga Mo C Mo Ga Mo C Mo Ga Mo C Mo Ga Mo C Mo Ga Mo C Mo Ga Mo C Mo Ga Mo C Mo Hf Hf N Hf Hf Hf Al Al Al Hf Hf N Hf Hf Hf Al Al Al Hf Hf N Hf Hf Hf Al Al Al Hf Hf N Hf Hf Hf Al Al Al Hf Hf N Hf Hf Hf Al Al Al", "substrate_atoms": 56, "positions_from_the_learned_potential_A": [[-4.57, -0.88, 7.3], [-3.04, -1.75, 9.38], [-4.57, -2.63, 10.55], [-4.57, -0.87, 11.73], [-3.05, -1.76, 13.83], [-4.52, -0.86, 15.92], [-4.58, -2.65, 17.05], [-3.06, -1.8, 18.24], [-6.09, 1.76, 7.3], [-4.57, 0.89, 9.38], [-6.09, 0.0, 10.55], [-6.09, 1.76, 11.73], [-4.57, 0.88, 13.83], [-6.13, 1.79, 15.92], [-6.09, -0.0, 17.04], [-4.59, 0.88, 18.21], [-3.04, 1.76, 7.3], [-1.52, 0.89, 9.38], [-3.05, 0.0, 10.55], [-3.04, 1.76, 11.73], [-1.52, 0.88, 13.83], [-2.99, 1.73, 15.95], [-2.96, 0.03, 17.23], [-1.52, 0.87, 18.79], [-4.57, 4.4, 7.3], [-3.04, 3.52, 9.38], [-4.57, 2.64, 10.55], [-4.57, 4.4, 11.73], [-3.05, 3.52, 13.83], [-4.57, 4.39, 15.88], [-4.56, 2.63, 17.04], [-3.06, 3.54, 18.24], [-6.09, -3.51, 7.3], [-6.09, 3.52, 9.38], [-6.09, -5.27, 10.55], [-6.09, -3.51, 11.73], [-6.09, 3.52, 13.83], [-6.14, -3.56, 15.95], [-0.07, 0.05, 17.23], [-6.05, 3.52, 18.24], [-1.52, 4.4, 7.3], [-6.09, -1.75, 9.38], [-1.52, 2.64, 10.55], [-1.52, 4.4, 11.73], [-6.09, -1.76, 13.83], [-1.53, 4.34, 15.91], [-1.53, 2.55, 17.23], [-6.08, -1.75, 18.21], [-1.52, -0.88, 7.3], [-1.52, 6.16, 9.38], [-3.05, 5.28, 10.55], [-1.52, -0.87, 11.73], [-1.52, 6.16, 13.83], [-1.53, -0.83, 15.94], [-3.05, 5.28, 17.04], [-1.52, 6.13, 18.21], [-1.53, 0.88, 33.02], [-4.57, 4.4, 33.02], [-6.09, 0.0, 32.62], [-4.42, -0.58, 31.59], [-6.43, 1.74, 31.6], [-1.34, 4.11, 31.59], [-3.13, 6.36, 31.62], [-5.47, -3.26, 31.63], [-3.59, 2.17, 31.62], [-4.57, 4.4, 30.26], [-1.53, 0.88, 30.26], [-6.1, 0.0, 30.07], [-1.73, 5.87, 28.78], [-5.75, -1.79, 28.78], [-4.72, 1.19, 28.78], [-3.02, -1.06, 28.83], [-6.71, 3.2, 28.83], [-2.46, 3.15, 28.83], [-1.53, 0.88, 27.41], [-4.57, 4.4, 27.41], [-6.1, 0.0, 27.41], [-4.38, -0.59, 26.0], [-6.44, 1.78, 26.0], [-1.37, 4.09, 26.0], [-3.08, 6.34, 26.0], [-5.48, -3.19, 26.0], [-3.64, 2.13, 26.0], [-4.57, 4.4, 24.54], [-1.52, 0.88, 24.58], [-6.1, 0.0, 24.62], [-1.74, 5.89, 23.24], [-5.76, -1.81, 23.24], [-4.69, 1.19, 23.24], [-3.01, -1.11, 23.16], [-6.68, 3.22, 23.15], [-2.5, 3.16, 23.16], [-1.53, 0.88, 21.78], [-4.57, 4.4, 21.43], [-6.09, -0.0, 21.85], [-4.36, -0.63, 20.62], [-6.42, 1.8, 20.62], [-1.4, 4.09, 20.62], [-3.04, 6.44, 20.37], [-5.58, -3.22, 20.37], [-3.57, 2.05, 20.36]], "relaxed_positions_A": [[-4.57, -0.88, 7.3], [-3.04, -1.75, 9.38], [-4.57, -2.63, 10.55], [-4.57, -0.87, 11.73], [-3.05, -1.76, 13.83], [-4.53, -0.85, 15.92], [-4.58, -2.66, 17.04], [-3.06, -1.79, 18.24], [-6.09, 1.76, 7.3], [-4.57, 0.89, 9.38], [-6.09, 0.0, 10.55], [-6.09, 1.76, 11.73], [-4.57, 0.88, 13.83], [-6.09, 1.79, 15.92], [-6.09, 0.01, 17.05], [-4.57, 0.89, 18.21], [-3.04, 1.76, 7.3], [-1.52, 0.89, 9.38], [-3.05, 0.0, 10.55], [-3.04, 1.76, 11.73], [-1.52, 0.88, 13.83], [-2.98, 1.74, 15.95], [-2.98, 0.02, 17.21], [-1.52, 0.87, 18.71], [-4.57, 4.4, 7.3], [-3.04, 3.52, 9.38], [-4.57, 2.64, 10.55], [-4.57, 4.4, 11.73], [-3.05, 3.52, 13.83], [-4.57, 4.4, 15.89], [-4.53, 2.64, 17.05], [-3.06, 3.55, 18.24], [-6.09, -3.51, 7.3], [-6.09, 3.52, 9.38], [-6.09, -5.27, 10.55], [-6.09, -3.51, 11.73], [-6.09, 3.52, 13.83], [-6.13, -3.54, 15.95], [-0.03, 0.05, 17.2], [-6.05, 3.52, 18.24], [-1.52, 4.4, 7.3], [-6.09, -1.75, 9.38], [-1.52, 2.64, 10.55], [-1.52, 4.4, 11.73], [-6.09, -1.76, 13.83], [-1.54, 4.39, 15.91], [-1.53, 2.6, 17.2], [-6.08, -1.75, 18.2], [-1.52, -0.88, 7.3], [-1.52, 6.16, 9.38], [-3.05, 5.28, 10.55], [-1.52, -0.87, 11.73], [-1.52, 6.16, 13.83], [-1.51, -0.8, 15.96], [-3.05, 5.32, 17.05], [-1.51, 6.15, 18.2], [-1.52, 0.88, 33.02], [-4.56, 4.4, 33.02], [-6.09, 0.0, 32.62], [-4.41, -0.58, 31.59], [-6.42, 1.74, 31.6], [-1.33, 4.11, 31.59], [-3.12, 6.36, 31.62], [-5.46, -3.26, 31.63], [-3.58, 2.17, 31.63], [-4.56, 4.39, 30.26], [-1.52, 0.88, 30.26], [-6.09, 0.0, 30.07], [-1.72, 5.87, 28.79], [-5.74, -1.79, 28.79], [-4.71, 1.19, 28.79], [-3.01, -1.07, 28.83], [-6.7, 3.19, 28.83], [-2.45, 3.14, 28.83], [-1.52, 0.88, 27.41], [-4.56, 4.39, 27.41], [-6.09, -0.0, 27.41], [-4.37, -0.59, 26.0], [-6.43, 1.78, 26.0], [-1.36, 4.09, 26.0], [-3.07, 6.34, 26.0], [-5.47, -3.19, 26.0], [-3.63, 2.13, 26.0], [-4.57, 4.4, 24.57], [-1.52, 0.88, 24.59], [-6.09, -0.0, 24.61], [-1.74, 5.89, 23.26], [-5.75, -1.81, 23.26], [-4.69, 1.2, 23.26], [-3.0, -1.11, 23.17], [-6.67, 3.23, 23.17], [-2.5, 3.16, 23.16], [-1.51, 0.89, 21.8], [-4.56, 4.4, 21.45], [-6.09, 0.0, 21.82], [-4.35, -0.62, 20.63], [-6.41, 1.82, 20.62], [-1.4, 4.09, 20.63], [-3.03, 6.45, 20.37], [-5.58, -3.21, 20.36], [-3.55, 2.05, 20.37]], "largest_force_eV_per_A": 0.057}, "run_times": ["structure search with the learned potential PET-MAD and D3 (101 atoms): 186 s on 16 vCPUs (AMD EPYC).", "r²SCAN+rVV10 relaxation of a slab in our DFT code, 5 runs (45 to 101 atoms): 53 to 425 s each on 16 vCPUs (AMD EPYC).", "r²SCAN+rVV10 single point of a slab in our DFT code, 5 runs (45 to 101 atoms): 75 to 670 s each on 16 vCPUs (AMD EPYC, Intel Xeon)."]}